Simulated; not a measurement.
{"formula": "Ba2Zn4Ge3Bi", "space_group": "P-4m2", "property": "orbital make-up of the electronic states", "method": {"name": "r²SCAN, with Löwdin's projections of the states", "program": "our DFT code", "known_error": "In our tests on 61 crystals, our DFT code and VASP agreed within 0.05 eV on a centre and 1 point on a share nine times in ten, but another choice of orbitals often changes a share by 10 to 60% of itself, and typically moves a centre by 0.1 eV, or by 0.3 for an early metal's d and 0.7 for a metal's p."}, "notes": ["Our DFT code projects the states on free atoms' orbitals, made orthogonal by Löwdin's method, and our own script averages over energy, so counts and shares are approximate.", "A shell's centre is the mean energy of the middle 80% of its filled states, over all its element's atoms, and its marks are the means around their 10% and 90% points. Its count includes its share of the bonds, so a formally empty shell has one too.", "In our tests against measurement (in arXiv:1505.05245 and arXiv:2007.11150), r²SCAN put the d states of Zn and Cd 1.6 to 3.2 eV too high.", "Energies are from the Fermi level, and states are counted down to −17 eV. A shell may have gaps between its marks, so its centre is a mean and needn't be a level. Weight in a distant band can pull a mark far out, and the centre too.", "Densities of states are of both spins, and are converged to about 5%, except beside narrow peaks and in dips. Those at the Fermi level are averaged over about 0.1 eV, so beside a steep edge they take in its tail.", "The rest of the states lies in shells that aren't named, such as most elements' outer s, or in no orbital, as between the atoms. Most metals' empty p shells aren't projected on, so their neighbours' counts and shares take in part of that weight.", "The empty d shell of Ba is projected on for the shares, and not for the counts.", "The d shell of Ba is wide enough to take in part of the neighbours' states, so its weight at the Fermi level can be too high.", "These states are calculated without spin–orbit coupling, which would split Ba 5p and Bi 6p."], "structure": {"cell": {"a": 4.666, "c": 10.687}, "sites": [["Ba", "2g", 0, 0.5, 0.2353], ["Zn", "1a", 0, 0, 0], ["Zn", "1b", 0.5, 0.5, 0], ["Zn", "2g", 0, 0.5, 0.6439], ["Ge", "1c", 0.5, 0.5, 0.5], ["Ge", "2g", 0, 0.5, 0.8779], ["Bi", "1d", 0, 0, 0.5]], "relaxed_in": "r²SCAN", "starting_structure": "a calculated one from the Alexandria database"}, "values": {"filled_shells": {"Ba 5p": {"electrons_per_atom": 6.0, "centre_eV": -13.88, "lower_mark_eV": -14.1, "upper_mark_eV": -13.1}, "Zn 3d": {"electrons_per_atom": 10.0, "centre_eV": -7.64, "lower_mark_eV": -7.9, "upper_mark_eV": -7.3}, "Ge 4s": {"electrons_per_atom": 1.8, "centre_eV": -8.36, "lower_mark_eV": -9.8, "upper_mark_eV": -3.7}, "Ge 4p": {"electrons_per_atom": 3.9, "centre_eV": -2.5, "lower_mark_eV": -6.1, "upper_mark_eV": -0.7}, "Bi 6s": {"electrons_per_atom": 1.9, "centre_eV": -11.28, "lower_mark_eV": -12.8, "upper_mark_eV": -5.3}, "Bi 6p": {"electrons_per_atom": 4.0, "centre_eV": -3.25, "lower_mark_eV": -7.4, "upper_mark_eV": -1.0}}, "states_at_the_fermi_level_per_eV_per_atom": 0.2, "mean_states_per_eV_per_atom_in_ranges_from_the_fermi_level": {"−1.5 to 0 eV": 0.36, "−0.3 to 0 eV": 0.22, "0 to 0.3 eV": 0.16, "0 to 1.5 eV": 0.31}, "shares_at_the_fermi_level_percent": {"Ge 4p": 51, "Bi 6p": 14, "Ba 5d": 11, "Ge 4s": 3, "Bi 6s": 2, "Zn 3d": 1, "the rest": 18}, "states_at_the_fermi_level_per_eV_per_atom_of_its_element": {"Ba 5d": 0.11, "Zn 3d": 0.007, "Ge 4s": 0.019, "Ge 4p": 0.34, "Bi 6s": 0.034, "Bi 6p": 0.27}}, "ground_state": {"method": "r²SCAN", "program": "our DFT code", "energy_above_hull_meV_per_atom": 47, "magnetic_order": "none"}, "notes_on_the_results": {"notes": ["Within 1.5 eV of the Fermi level the density of states, per eV and atom and averaged over about 0.1 eV, is highest (0.71) at +1.40 eV. Within 1.5 eV of the Fermi level it is lowest (0.10) at +0.30 eV."]}, "run_times": {"this_property": ["Our DFT code, r²SCAN single point with density of states, 2 runs (10 atoms, 256 k-points, 1,176-point k-mesh for the density of states): 40 to 43 s each on 16 vCPUs (AMD EPYC).", "Of these, the runs added for the analysis of the shells (methods run: r²SCAN) used 11 vCPU-minutes.", "Of these, the runs added for the analysis of the Fermi level (methods run: r²SCAN) used 11 vCPU-minutes.", "A calculation may also rest on runs that weren't added for it."]}}